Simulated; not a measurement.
{"formula": "Ta0.75Nb0.25", "space_group": "Im-3m", "property": "random alloy", "of": {"alloy": "Ta1-xNbx", "x": 0.25}, "method": {"name": "r²SCAN on a special quasirandom cell of 60 atoms, at 0 K and without the entropy of mixing", "program": "The DFT code, and icet 4.0 for the arrangement", "known_error": "In our tests on six alloys of two metals, the mixing energy missed the measured or fitted one by 17 meV per atom on average, and by 48 in Cu–Au."}, "notes": ["Neither end member was found to have moments, and the cell was calculated without spin.", "The distances are means over each shared site's 8 nearest atoms.", "The formation energy is relative to bcc Nb and bcc Ta."], "values": {"mixing_energy_meV_per_atom": -1.8, "interaction_parameter_eV_per_shared_site": -0.01, "formation_energy_eV_per_atom": -0.002, "density_g_per_cm3": 14.62, "volume_Å3_per_atom": 18.05, "volume_above_vegards_law_percent": 0.1, "mean_nearest_neighbour_distances_Å": {"Ta–Ta": 2.87, "Ta–Nb": 2.86, "Nb–Nb": 2.84}}, "structure": {"cell": {"a": 3.305}, "sites": [[{"Ta": 0.75, "Nb": 0.25}, "2a", 0, 0, 0]], "relaxed_in": "r²SCAN", "starting_structure": "one between the relaxed Ta and Nb, both begun in the structure of Ta, which is a measured one from the Crystallography Open Database"}, "ground_state": {"method": "r²SCAN", "program": "dft", "energy_above_hull_meV_per_atom": 5}, "notes_on_the_results": {"notes": ["Among measured and predicted phases the hull is of Ta (P-42_1m) and Ta2Nb3 (C2/m), and lies 7 meV per atom below the end members in this structure, from which the mixing energy is taken.", "The mixing energy takes the end members on the cell's own k-points, and would be −0.9 meV per atom with them on their usual meshes. In our tests on small cells of metals, the k-points left errors of up to 4 meV per atom in the mixing energy.", "The structure is the supercell's average, in Ta's symmetry, and the atoms lie up to 0.05 Å from its sites. A learned potential took the relaxation's first steps, and DFT finished it.", "Another structure of this formula, one from OQMD in space group Fm-3m, lies 5 meV per atom above the crystal, which counts as a tie, and has nearly the same volume."]}, "run_times": {"this_property": ["r²SCAN single point, 16 runs: from 1 s (1 atom, 15×15×15 k-mesh, light settings) to 17 s (1 atom, 4,800 k-points) on 4 vCPUs, summing to 79 s.", "r²SCAN single point (60 atoms, 80 k-points): 8.8 min on 16 vCPUs (AMD EPYC).", "r²SCAN relaxation, 4 runs (1 atom): from 5 s (17×17×17 k-mesh, 4 steps) to 11 s (23×23×23 k-mesh, 4 steps) on 4 vCPUs, summing to 28 s.", "r²SCAN relaxation (60 atoms, 48 k-points, 6 steps): 35 min on 16 vCPUs (AMD EPYC).", "r²SCAN single point with band energies, 2 runs (1 atom, 14×14×14 k-mesh, bands at 376 k-points): 2 to 3 s each on 4 vCPUs (Intel Xeon).", "r²SCAN single point with density of states (1 atom, 20×20×20 k-mesh): 2 s on 4 vCPUs (Intel Xeon).", "r²SCAN+SOC single point with density of states (1 atom, 20×20×20 k-mesh): 8 s on 4 vCPUs (Intel Xeon).", "The learned potential PET-MAD, first guess at the structure, which DFT may not use (1 atom): 15 s on 4 vCPUs (AMD EPYC).", "The learned potential PET-MAD, relaxations of the shaken end members, with the choice of their supercell (60 atoms): 53 s on 4 vCPUs (AMD EPYC).", "icet and the learned potential PET-MAD, search for a special quasirandom structure, and its relaxation to start DFT from (60 atoms): 38 s on 4 vCPUs (AMD EPYC).", "Together these used 12 vCPU-hours.", "Of these, the runs added for a random alloy's supercell used 12 vCPU-hours.", "Its runs, timed or not, include those on its pure end members."]}}